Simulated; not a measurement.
{"formula": "Ba2YPt4Sn3", "space_group": "P-4m2", "property": "Bader charges", "method": {"name": "r²SCAN, with Bader's analysis of the density", "program": "our DFT code", "known_error": "In our tests on over 100 crystals, our DFT code's and VASP's mean charges of an element differed by 0.01 e in the median, and by about 0.3 e at most, in perchlorates, where our DFT code's match a calculation with all the electrons."}, "notes": ["Sites are numbered by element in the order of the structure's list, and are given only where an element's atoms differ by 0.05 e or more.", "A Bader charge is not an oxidation state: in a salt it's usually smaller, and in an alloy it also counts how the atoms share the space.", "Our own script averages the atoms' charges, and gives any maximum of the density on a bond between two like atoms of a non-metal or metalloid to those atoms.", "Electrons between the atoms, as in an electride, count as an atom's unless the density has a maximum there.", "The values leave out spin–orbit coupling."], "structure": {"cell": {"a": 4.741, "c": 11.102}, "sites": [["Ba", "2g", 0, 0.5, 0.2663], ["Y", "1a", 0, 0, 0], ["Pt", "1c", 0.5, 0.5, 0.5], ["Pt", "1d", 0, 0, 0.5], ["Pt", "2g", 0, 0.5, 0.8604], ["Sn", "1b", 0.5, 0.5, 0], ["Sn", "2g", 0, 0.5, 0.6168]], "relaxed_in": "r²SCAN", "starting_structure": "a calculated one from the Alexandria database"}, "values": {"mean_charges_e": {"Ba": 1.28, "Y": 1.66, "Pt": -1.33, "Sn": 0.36}, "charges_of_unlike_sites_e": {"Pt1": -1.02, "Pt2": -1.05, "Pt3": -1.62, "Sn1": 0.02, "Sn2": 0.53}, "mean_basin_volumes_Å3": {"Ba": 26.0, "Y": 16.5, "Pt": 28.5, "Sn": 22.4}}, "ground_state": {"method": "r²SCAN", "program": "our DFT code", "energy_above_hull_meV_per_atom": 76, "magnetic_order": "none"}, "run_times": {"this_property": ["Our DFT code, r²SCAN single point with Bader charges (10 atoms, 384 k-points): 58 s on 4 vCPUs (Intel Xeon)."]}}